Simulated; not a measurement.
{"formula": "TlMnBr3", "space_group": "Pnma", "property": "relaxed structure and formation energy", "method": {"name": "r²SCAN+U+rVV10 (U = 1.7 eV on Mn)", "program": "our DFT code", "known_error": "On oxides and halides with a U in our tests, it missed measured formation enthalpies by 0.03 eV per atom and volumes by 2% on average. Its competing phases and elements may have used any of our builds. Put on one zero, their energies agreed within 0.13 meV per atom in nine of ten, but about one magnetic run in fifty ended in another state."}, "notes": ["The values with spin–orbit coupling rest on a further run, with no atom moved and the spins started along c. All the others leave it out. In our tests on six compounds, our DFT code and VASP differed by 0.01 eV per atom on average in the coupling's effect on the formation energy.", "The hull is built from a list of measured and predicted phases of these elements, in the same method. Most of those were relaxed by a learned potential and then loosely by DFT, which in a few left the potential's cell as it was.", "The energies of the metals with a U, and of O₂, F₂ and Cl₂, each have a shift that is fitted to measured formation enthalpies.", "A label such as Br1 counts that element's sites, in the structure's order.", "The formation energy is relative to hcp Tl, Mn's fitted energy and solid Br₂.", "Our list of phases has no other structure of this formula, so none was compared.", "In our tests on five chlorides and bromides, the gap in r²SCAN with a U was up to 1.5 eV too narrow.", "With spin–orbit coupling a gap in r²SCAN+U+rVV10 is usually too narrow, so it needn't be nearer the real one than the gap without.", "r²SCAN+U+rVV10 can choose the wrong magnetic order, or give one to a crystal that really has none."], "structure": {"cell": {"a": 9.318, "b": 3.995, "c": 15.209}, "sites": [["Tl", "4c", 0.0609, 0.25, 0.1751], ["Mn", "4c", 0.3372, 0.25, 0.9437], ["Br", "4c", 0.2182, 0.25, 0.7892], ["Br", "4c", 0.3296, 0.25, 0.5041], ["Br", "4c", 0.4752, 0.25, 0.103]], "relaxed_in": "r²SCAN+U+rVV10 (U = 1.7 eV on Mn)", "before_relaxation": {"source": "a calculated one from the Open Quantum Materials Database", "space_group": "Pnma", "cell": {"a": 9.492, "b": 4.037, "c": 15.407}, "sites": [["Tl", "4c", 0.0585, 0.25, 0.1758], ["Mn", "4c", 0.3373, 0.25, 0.9455], ["Br", "4c", 0.222, 0.25, 0.7938], ["Br", "4c", 0.3254, 0.25, 0.5049], ["Br", "4c", 0.4788, 0.25, 0.1003]]}}, "values": {"formation_energy_eV_per_atom": -1.159, "energy_above_hull_meV_per_atom": 0, "band_gap_eV": 2.89, "gap_is_direct": false, "least_direct_gap_eV": 3.34, "density_g_per_cm3": 5.86, "volume_Å3_per_atom": 28.31, "magnetic_order": "antiferromagnetic", "kind_of_order_is_decided_in_this_method": true, "net_moment_μB_per_formula_unit": 0.0, "formation_energy_with_spin_orbit_eV_per_atom": -1.121, "band_gap_with_spin_orbit_eV": 2.57, "dimensions_of_bonding": 3, "is_polar": false, "nearest_neighbours_Å": {"Mn–Br": 2.6, "Tl–Br": 3.32}, "neighbours": {"Tl": "8 Br at 3.32 to 3.47 Å [1 more Br at 4.01 Å]", "Mn": "6 Br at 2.60 to 2.75 Å [MnBr₆ octahedron, angles 85 to 96°]", "Br1": "1 Mn at 2.60 Å and 4 Tl (2 at 3.32 and 2 at 3.35 Å)", "Br2": "2 Mn at 2.69 Å (96° apart) and 3 Tl (2 at 3.44 and 1 at 3.47 Å)", "Br3": "3 Mn (1 at 2.74 and 2 at 2.75 Å) and 1 Tl at 3.47 Å"}, "shortest_distances_of_other_pairs_Å": {"Tl–Tl": 3.99, "Mn–Mn": 3.99}, "lowest_mixture_of_other_formulas": [{"formula": "Tl4MnBr6", "space_group": "P4/mnc", "share_of_atoms": 0.55, "formation_energy_eV_per_atom": -1.045, "structure_is_from": "Alexandria"}, {"formula": "MnBr2", "space_group": "P-3m1", "share_of_atoms": 0.45, "formation_energy_eV_per_atom": -1.259, "structure_is_from": "the Materials Project"}], "energy_above_that_mixture_meV_per_atom": -18}, "measured": ["Measured: density 5.77 g/cm³ (NH4CdCl3 type, X-ray density).", "Measured: density 5.73 g/cm³ (NH4CdCl3 type, 298 K, pycnometry)."], "notes_on_the_results": {"notes": ["DFT reaches this structure both by itself and after a learned potential has taken the relaxation's first steps. No distortion of lower symmetry was looked for, except any that an order of spins or orbitals brings, so the crystal may be unstable against one.", "Through its 8 Br, Tl shares faces with 2 Tl, edges with 4 Tl and 5 Mn, and corners with 4 Tl and 3 Mn. Through its 6 Br, Mn shares edges with 5 Tl and 4 Mn, and corners with 3 Tl.", "Occupations of the d shells' natural orbitals, out of 1 for each spin, with U = 1.7 eV on Mn: Mn, majority 1.00 × 5 and minority 0.10, 0.09, 0.03, 0.02 × 2.", "The band gap is indirect, from Γ to a point near k = (0, 0.48, 0). The least direct gap lies at a point near k = (0, 0.46, 0). Here k is in the reciprocal axes of the conventional cell."]}, "run_times": {"relaxation_and_ground_state": ["The learned potential PET-OMat, first guess at the structure, which DFT may not use (20 atoms): 12 s on 4 vCPUs (AMD EPYC).", "Our DFT code, r²SCAN+U+rVV10 single point, 5 runs (20 atoms, 16 k-points, spin-polarised): from 33 s (light settings) to 55 s on 4 vCPUs (Intel Xeon), summing to 3.6 min.", "Our DFT code, r²SCAN+U+rVV10 single point, 9 runs (spin-polarised, light settings): from 8 s (20 atoms, 16 k-points) to 23 s (40 atoms, 12 k-points) on 16 vCPUs, summing to 2.2 min.", "Our DFT code, r²SCAN+U+rVV10 relaxation, 5 runs (20 atoms, spin-polarised): from 15 s (12 k-points, 5 steps) to 78 s (72 k-points, 2 steps) on 16 vCPUs (Intel Xeon), summing to 3.5 min.", "Our DFT code, r²SCAN+U+rVV10 single point with band energies, 6 runs (20 atoms, spin-polarised): from 17 s (12 k-points, bands at 13 k-points) to 91 s (72 k-points, bands at 48 k-points) on 16 vCPUs (Intel Xeon), summing to 4.3 min.", "Our DFT code, r²SCAN+U+rVV10+SOC single point with band energies, 2 runs (20 atoms, 12 k-points): 17 s (with a search for the band edges over many further k-points) and 45 s (bands at 13 k-points) on 16 vCPUs.", "Together these used 3.2 vCPU-hours."]}}